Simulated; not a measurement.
{"formula": "Na2Mn(SO4)2·4H2O", "space_group": "P2_1/c", "property": "orbital make-up of the electronic states", "method": {"name": "r²SCAN+U (U = 1.7 eV on Mn), with Löwdin's projections of the states", "program": "our DFT code", "known_error": "In our tests on eleven compounds of Cr to Ni, VASP's U, which acts on other orbitals than our DFT code's, gave the d states 1 to 9 points more of the valence edge, in one made the lowest empty state another band's, and moved the d states' centre up by up to 0.4 eV and the anion's p down by up to 0.6 in the five where those were compared, while another choice of orbitals often changes a share by 10 to 60% of itself."}, "notes": ["Our DFT code projects the states on free atoms' orbitals, made orthogonal by Löwdin's method, and our own script averages over energy, so counts and shares are approximate.", "A shell's centre is the mean energy of the middle 80% of its filled states, over all its element's atoms, and its marks are the means around their 10% and 90% points. Its count includes its share of the bonds, so a formally empty shell has one too.", "What a shell has below the lowest energy that is counted, as in the 2s bands of N, O and F, is left out, so its count can be short.", "Energies are from the valence-band top, and states are counted down to −12 eV. A shell may have gaps between its marks, so its centre is a mean and needn't be a level. Weight in a distant band can pull a mark far out, and the centre too.", "The U lowers the filled states of the shell that it acts on and raises the empty ones, so these figures depend on its size.", "The shares of the highest filled and the lowest empty state are means over any states that are degenerate with them. Those within 0.3 eV can differ, since a flatter band nearby can outweigh that state.", "The remaining notes are on the crystal's structure and ground state.", "In our tests on oxides of divalent Mn or Ni, the gap in r²SCAN with a U was mostly too narrow, by up to 1.8 eV.", "r²SCAN+U can choose the wrong magnetic order, or give one to a crystal that really has none."], "caution": "Some of these results are doubtful; see the notes after them.", "values": {"filled_shells": {"Mn 3d": {"electrons_per_atom": 5.2, "centre_eV": -1.88, "lower_mark_eV": -4.8, "upper_mark_eV": -0.1}, "H 1s": {"electrons_per_atom": 0.4, "centre_eV": -8.1, "lower_mark_eV": -9.3, "upper_mark_eV": -5.3}, "S 3p": {"electrons_per_atom": 1.2, "centre_eV": -6.97, "lower_mark_eV": -7.6, "upper_mark_eV": -5.0}, "O 2p": {"electrons_per_atom": 5.0, "centre_eV": -4.21, "lower_mark_eV": -8.1, "upper_mark_eV": -1.5}}, "shares_within_0.3_eV_of_the_valence_band_top_percent": {"Mn 3d": 59, "O 2p": 37, "the rest": 4}, "shares_within_0.3_eV_of_the_conduction_band_bottom_percent": {"H 1s": 14, "O 2p": 3, "the rest": 83}, "shares_of_the_highest_filled_state_percent": {"Mn 3d": 60, "O 2p": 37, "the rest": 4}, "shares_of_the_lowest_empty_state_percent": {"H 1s": 13, "O 2p": 1, "the rest": 85}, "other_spins_edge_below_the_valence_band_top_eV": 1.33, "other_spins_edge_above_the_conduction_band_bottom_eV": 0.18, "top_and_bottom_have_opposite_spins": false}, "structure": {"cell": {"a": 5.479, "b": 8.338, "c": 11.187, "beta": 99.38}, "sites": [["Na", "4e", 0.1213, 0.0752, 0.3652], ["Mn", "2a", 0, 0, 0], ["H", "4e", 0.2439, 0.7173, 0.0142], ["H", "4e", 0.2212, 0.6426, 0.3363], ["H", "4e", 0.2375, 0.0448, 0.8112], ["H", "4e", 0.3366, 0.7066, 0.6386], ["S", "4e", 0.3806, 0.2089, 0.6364], ["O", "4e", 0.1261, 0.5421, 0.3281], ["O", "4e", 0.1862, 0.7216, 0.5789], ["O", "4e", 0.2148, 0.0833, 0.5785], ["O", "4e", 0.3259, 0.1353, 0.0743], ["O", "4e", 0.3556, 0.2242, 0.767], ["O", "4e", 0.3559, 0.6682, 0.8691]], "relaxed_in": "r²SCAN+U (U = 1.7 eV on Mn)", "starting_structure": "a measured one from the Crystallography Open Database"}, "ground_state": {"method": "r²SCAN+U", "program": "our DFT code", "energy_above_hull_meV_per_atom": 0, "magnetic_order": "ferromagnetic", "kind_of_order_is_decided_in_this_method": false}, "notes_on_the_results": {"notes": ["The rest of the states lies in shells that aren't named, such as most elements' outer s, or in no orbital, as between the atoms. At the conduction-band bottom it is so large that the named shells are a poor description. Most metals' empty p shells aren't projected on, so their neighbours' counts and shares take in part of that weight.", "The remaining notes are on the crystal's structure and ground state.", "The magnetic order is undecided, since the lowest states are too close to rank with confidence.", "The gap depends on the order: in r²SCAN+U and on the same k-points, another state, with opposed spins and no net moment, has a gap that is 0.11 eV wider."]}, "run_times": {"this_property": ["Our DFT code, r²SCAN+U single point with density of states (50 atoms, 45 k-points, 350-point k-mesh for the density of states, spin-polarised): 3.3 min on 16 vCPUs (AMD EPYC)."]}}